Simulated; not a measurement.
{"formula": "VGa2Al8", "space_group": "C2/m", "property": "relaxed structure and formation energy", "method": {"name": "r²SCAN", "program": "dft", "known_error": "On magnetic metals in our tests, it missed measured formation enthalpies by 0.08 eV per atom and volumes by 2% on average. Its competing phases and elements may have used any of our builds. Put on one zero, their energies agreed within 0.13 meV per atom in nine of ten, but about one magnetic run in fifty ended in another state."}, "notes": ["A learned potential took the relaxation's first steps, and DFT finished it. No distortion of lower symmetry was looked for, except any that an order of spins or orbitals brings, so the crystal may be unstable against one.", "The hull is built from a list of measured and predicted phases of these elements, in the same method. Most of those were relaxed by a learned potential and then loosely by DFT, which in a few left the potential's cell as it was.", "In our tests the cohesive energies of 22 transition metals missed by 0.4 eV per atom on average, and a compound carries its elements' errors in proportion.", "The states at the Fermi level are averaged over about 0.1 eV.", "A label such as Al1 counts that element's sites, in the structure's order.", "The formation energy is relative to bcc V, α-Ga and fcc Al.", "Our list of phases has no other structure of this formula, so none was compared.", "r²SCAN can give a metal moments that are too large, or that the real one lacks, and can choose the wrong order."], "values": {"formation_energy_eV_per_atom": -0.054, "energy_above_hull_meV_per_atom": 68, "cohesive_energy_eV_per_atom": 3.61, "band_gap_eV": 0.0, "states_at_fermi_level_per_eV_per_atom": 0.36, "unenhanced_sommerfeld_coefficient_mJ_per_K2_per_mol_of_atoms": 0.86, "density_g_per_cm3": 3.9, "volume_Å3_per_atom": 15.73, "magnetic_order": "antiferromagnetic", "kind_of_order_is_decided_in_this_method": true, "net_moment_μB_per_formula_unit": 0.0, "dimensions_of_bonding": 3, "is_polar": false, "nearest_neighbours_Å": {"Al–Al": 2.72, "Ga–Al": 2.73, "V–Al": 2.76}, "neighbours": {"V": "12 Al (6 at 2.76, 4 at 2.77 and 2 at 2.78 Å) [cuboctahedron]", "Ga": "10 Al at 2.73 to 3.16 Å and 2 Ga at 2.74 Å [cuboctahedron]", "Al1": "8 Al at 2.72 to 2.98 Å, 3 Ga (2 at 2.73 and 1 at 2.83 Å) and 1 V at 2.76 Å [cuboctahedron]", "Al2": "8 Al at 2.74 to 2.98 Å, 3 Ga (2 at 2.78 and 1 at 3.16 Å) and 1 V at 2.78 Å [cuboctahedron]", "Al3": "7 Al at 2.74 to 2.82 Å, 2 V at 2.76 Å and 3 Ga (1 at 2.89 and 2 at 2.99 Å) [cuboctahedron]", "Al4": "9 Al at 2.72 to 2.91 Å, 1 Ga at 2.75 Å and 2 V at 2.77 Å [cuboctahedron]"}, "shortest_distances_of_other_pairs_Å": {"V–V": 3.87}, "lowest_mixture_of_other_formulas": [{"formula": "Al", "share_of_atoms": 0.455}, {"formula": "VAl3", "space_group": "I4/mmm", "share_of_atoms": 0.364, "formation_energy_eV_per_atom": -0.336, "structure_is_from": "the Materials Project"}, {"formula": "Ga", "share_of_atoms": 0.182}], "energy_above_that_mixture_meV_per_atom": 68}, "structure": {"cell": {"a": 14.289, "b": 3.868, "c": 6.425, "beta": 103.03}, "sites": [["V", "2a", 0, 0, 0], ["Ga", "4i", 0.2833, 0, 0.384], ["Al", "4i", 0.0903, 0, 0.4278], ["Al", "4i", 0.1782, 0, 0.895], ["Al", "4i", 0.3654, 0, 0.8389], ["Al", "4i", 0.4584, 0, 0.2753]], "relaxed_in": "r²SCAN", "before_relaxation": {"source": "a calculated one from the Alexandria database", "space_group": "C2/m", "cell": {"a": 14.292, "b": 3.869, "c": 6.598, "beta": 102.74}, "sites": [["V", "2a", 0, 0, 0], ["Ga", "4i", 0.2872, 0, 0.3905], ["Al", "4i", 0.0895, 0, 0.418], ["Al", "4i", 0.177, 0, 0.8912], ["Al", "4i", 0.3656, 0, 0.8437], ["Al", "4i", 0.459, 0, 0.2714]]}}, "run_times": {"relaxation_and_ground_state": ["The learned potential PET-OMat, first guess at the structure, which DFT may not use (11 atoms): 7 s on 4 vCPUs (Intel Xeon).", "r²SCAN single point, 3 runs (11 atoms): from 9 s (200 k-points, light settings) to 12 s (72 k-points, spin-polarised) on 4 vCPUs (AMD EPYC), summing to 31 s.", "r²SCAN single point, 11 runs (spin-polarised): from 7 s (11 atoms, 200 k-points, light settings) to 34 s (22 atoms, 280 k-points) on 16 vCPUs (AMD EPYC), summing to 2.6 min.", "r²SCAN relaxation, 5 runs (spin-polarised): from 15 s (11 atoms, 225 k-points, 6 steps) to 87 s (22 atoms, 280 k-points, 5 steps) on 16 vCPUs (AMD EPYC), summing to 2.8 min.", "r²SCAN single point with band energies (22 atoms, 280 k-points, bands at 364 k-points, spin-polarised): 92 s on 16 vCPUs (AMD EPYC).", "Together these used 1.9 vCPU-hours."]}}